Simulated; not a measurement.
{"formula": "NaLiCr2Se4", "space_group": "Imma", "property": "relaxed structure and formation energy", "method": {"name": "r²SCAN", "program": "dft", "known_error": "On compounds other than oxides and halides in our tests, it missed measured formation enthalpies by 0.06 eV per atom and volumes by 1.6% on average. Its competing phases and elements may have used any of our builds. Put on one zero, their energies agreed within 0.13 meV per atom in nine of ten, but about one magnetic run in fifty ended in another state."}, "notes": ["A learned potential took the relaxation's first steps, and DFT finished it. No distortion of lower symmetry was looked for, except any that an order of spins or orbitals brings, so the crystal may be unstable against one.", "The hull is built from a list of measured and predicted phases of these elements, in the same method. Most of those were relaxed by a learned potential and then loosely by DFT, which in a few left the potential's cell as it was.", "In our tests the cohesive energies of 22 transition metals missed by 0.4 eV per atom on average, and a compound carries its elements' errors in proportion.", "A label such as Cr1 counts that element's sites, in the structure's order.", "Our list of phases has no other structure of this formula, so none was compared.", "r²SCAN can choose the wrong magnetic order, or give one to a crystal that really has none."], "caution": "Some of these results are doubtful; see the notes after them.", "structure": {"cell": {"a": 7.564, "b": 7.655, "c": 10.761}, "sites": [["Na", "4c", 0.25, 0.25, 0.25], ["Li", "4a", 0, 0, 0], ["Cr", "4b", 0, 0, 0.5], ["Cr", "4d", 0.25, 0.25, 0.75], ["Se", "8h", 0, 0.0264, 0.7407], ["Se", "8i", 0.2316, 0.25, 0.5132]], "relaxed_in": "r²SCAN", "before_relaxation": {"source": "a calculated one from the Alexandria database", "space_group": "Imma", "cell": {"a": 7.589, "b": 7.7, "c": 10.812}, "sites": [["Na", "4c", 0.25, 0.25, 0.25], ["Li", "4a", 0, 0, 0], ["Cr", "4b", 0, 0, 0.5], ["Cr", "4d", 0.25, 0.25, 0.75], ["Se", "8h", 0, 0.0287, 0.74], ["Se", "8i", 0.2304, 0.25, 0.5143]]}}, "values": {"formation_energy_eV_per_atom": -1.08, "energy_above_hull_meV_per_atom": 32, "cohesive_energy_eV_per_atom": 3.55, "band_gap_eV": 0.95, "gap_is_direct": false, "least_direct_gap_eV": 1.28, "density_g_per_cm3": 4.8, "volume_Å3_per_atom": 19.47, "magnetic_order": "ferromagnetic", "kind_of_order_is_decided_in_this_method": true, "net_moment_μB_per_formula_unit": 6.0, "dimensions_of_bonding": 3, "is_polar": false, "nearest_neighbours_Å": {"Cr–Se": 2.55, "Li–Se": 2.79, "Na–Se": 2.84}, "neighbours": {"Na": "6 Se at 2.84 Å [NaSe₆ octahedron, angles 84 to 96°]", "Li": "6 Se (4 at 2.79 and 2 at 2.80 Å) [LiSe₆ octahedron, angles 84 to 96°]", "Cr1": "6 Se at 2.60 Å [CrSe₆ octahedron, angles 84 to 96°]", "Cr2": "6 Se at 2.55 Å [CrSe₆ octahedron, angles 84 to 96°]", "Se1": "3 Cr (2 at 2.55 and 1 at 2.60 Å), 1 Li at 2.80 Å and 2 Na at 2.84 Å", "Se2": "3 Cr (1 at 2.55 and 2 at 2.60 Å), 2 Li at 2.79 Å and 1 Na at 2.84 Å"}, "shortest_distances_of_other_pairs_Å": {"Na–Na": 3.78, "Li–Cr": 3.78, "Cr–Cr": 3.78, "Na–Li": 3.8, "Na–Cr": 3.8, "Li–Li": 3.83}, "lowest_mixture_of_other_formulas": [{"formula": "LiCrSe2", "space_group": "P-3m1", "share_of_atoms": 0.5, "formation_energy_eV_per_atom": -1.118, "structure_is_by_analogy": true}, {"formula": "NaCrSe2", "space_group": "R-3m", "share_of_atoms": 0.5, "formation_energy_eV_per_atom": -1.105, "structure_is_from": "the Materials Project"}], "energy_above_that_mixture_meV_per_atom": 32}, "notes_on_the_results": {"notes": ["Through its 6 Se, Na shares edges with 2 Na, 4 Li and 6 Cr, and corners with 6 Cr. Through its 6 Se, Li shares edges with 4 Na, 2 Li and 6 Cr, and corners with 6 Cr. Through its 6 Se, Cr1 shares edges with 4 Na, 2 Li and 6 Cr, and corners with 6 Li. Through its 6 Se, Cr2 shares edges with 2 Na, 4 Li and 6 Cr, and corners with 6 Na.", "The formation energy is relative to bcc Na, bcc Li, antiferromagnetic bcc Cr and trigonal Se.", "The band gap is indirect, from Γ to the zone-boundary point k = (0, 0, 1). Both edges of the gap belong to the majority spin. The least direct gap within one spin lies at a point near k = (0, 0.05, 0.81). Here k is in the reciprocal axes of the conventional cell.", "Without a U, the gap in r²SCAN of a compound with moments on an open d shell can be several times too narrow."]}, "run_times": {"relaxation_and_ground_state": ["The learned potential PET-OMat, first guess at the structure, which DFT may not use (16 atoms): 11 s on 4 vCPUs (AMD EPYC).", "r²SCAN single point, 9 runs (16 atoms, spin-polarised): from 10 s (3×3×3 k-mesh, light settings) to 29 s (4×4×4 k-mesh, light settings) on 4 vCPUs (Intel Xeon), summing to 2.6 min.", "r²SCAN single point, 10 runs (spin-polarised): from 18 s (32 atoms, 24 k-points, light settings) to 57 s (32 atoms, 64 k-points) on 16 vCPUs (Intel Xeon), summing to 4.6 min.", "r²SCAN relaxation, 2 runs (spin-polarised, 5 steps): 17 s (16 atoms, 3×3×3 k-mesh) and 47 s (32 atoms, 18 k-points) on 16 vCPUs (Intel Xeon).", "r²SCAN single point with band energies, 3 runs (16 atoms, 128 k-points, spin-polarised): from 15 s (bands at 21 k-points) to 52 s (bands at 92 k-points) on 16 vCPUs (Intel Xeon), summing to 1.9 min.", "Together these used 2.2 vCPU-hours."]}}